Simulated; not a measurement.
{"step": "CHC* → CH* + C*", "face": "TiN(100)", "about": "Part of a network of reactions for the thermal atomic layer deposition of TiN on itself. The slab was cut from the crystal at rev-vdW-DF2's lattice (a = 4.230 Å), and is 6.4 Å thick, with its lowest 50% of atoms held and N and Ti outermost. In rev-vdW-DF2 it had the lowest surface energy of 6 endings with the film's own formula, of 6 low-index faces that aren't polar, each in its smallest cell. In rev-vdW-DF2's tests of this slab with Cl, CO and an adatom, a finer k-mesh than the energies' moved an energy of adsorption by up to 0.03 eV (1.4%), a wider cell (where the site was the same) by 0.010 eV (0.5%), and more held layers by 0.12 eV (6.2%), where the percentages are of those energies' mean size. Its low work function can bring the program's warning of density in the vacuum, but 7.5 Å more vacuum moved the energies of NH₃, NH₂ and Br by under 0.001 eV (0.1% of their binding). Vibrations are taken on a rigid slab, so by the reduced mass the stretch of a bond to one of its N, other than H's, can be a quarter or more too low.", "method": "Plane-wave PAW DFT in our DFT code. rev-vdW-DF2 made the structures and vibrations, from starts that learned potentials proposed, and r²SCAN+rVV10, optB88-vdW and RPBE are single points on those structures. optB88-vdW is close kin to rev-vdW-DF2, so their agreement shows little, and RPBE has no dispersion, so it binds large fragments too weakly. A star marks what is adsorbed. Each fragment is alone in its cell on a clean face, where a film that grows is crowded and rough. Energies are electronic, with no zero-point energy unless they say so. The slab is Ti48N48, with its lowest 48 atoms held, in a cell of 1.07 nm² by 22.5 Å, with a dipole correction. Its k-mesh is 2×2 shifted for structures and 3×3 for energies, which are extrapolated from a Gaussian smearing of 0.2 eV. Each energy had a search for lower electronic states. rev-vdW-DF2's also tested for a magnet, and the other methods have spin only where it found one. Wavenumbers are with the slab held still, so by the reduced mass the stretch of a bond to one of its atoms is too low, by up to about half where that atom is much the lighter. Reactants and products are each at their lowest found, and apart, from runs that aren't among those timed here. Atoms count as bonded within 1.22 times the sum of their covalent radii plus 0.1 Å, and hollows of different stacking aren't told apart.", "search": "The learned potential PET-MAD began 18 scans and 40 guesses with the bonds half made, and refined the lowest, which it also tried at 24 other places. Another learned potential climbed from 32 copies of the lowest tops. DFT tried 2 of the lowest paths, and a lower one may exist. Moves between sites and conformers are taken to be faster than the step. One calculator jumped between all these structures, which is the likely cause of any warning on its trajectory's energy.", "known_errors": ["Against 15 barriers of small molecules on Ru, Rh, Ir and NiAl, derived from measurements (three are those of functionals that match molecular beams, one of them RPBE), the mean absolute error was 0.41 eV (46% of the mean size) in rev-vdW-DF2, 0.50 (55%) in r²SCAN+rVV10, 0.35 (39%) in optB88-vdW and 0.16 (18%) in RPBE. On average rev-vdW-DF2 put the 7 from the gas 0.56 eV (77%) too low, the 5 splittings on the surface 0.29 eV (31%) too low and the 3 recombinations 0.28 eV (22%) too high. In rev-vdW-DF2, 29 differences between them of over 0.2 eV (0.87 on average) were 58% off, and 86% had the right sign. So rev-vdW-DF2 missed our pass mark (0.2 eV and 25%, with differences under 50% off and 85% right in sign). RPBE met it. Trends between faces are barely tested. No measured case had a halogen, a precursor or a large ligand, or was on Mo or a silicide.", "A random 162 steps were searched again on PET-MAD alone, about three times as hard and from another seed. In rev-vdW-DF2 its top was over 0.1 eV lower (about 14% of a typical barrier) in 24, and that much higher in 11. Only 10 of the lower ones were converged saddles that lead to the products, and those were at most 0.5 eV lower.", "As a test of the program alone, VASP made r²SCAN+rVV10 single points on the same structures for 1099 steps of smaller fragments without spin. Its barriers differed from our DFT code's by a mean 0.004 eV (0.6% of their mean size), and by at most 0.03."], "outcome": "The top is a saddle that was converged on DFT's forces, with a negative curvature along its mode. DFT relaxations from its two sides gave the structures before and after it. Those could stop at 0.05 eV/Å, so either may be a shelf and no true minimum.", "top_above_the_reactants_eV": {"rev-vdW-DF2": 1.92, "r²SCAN+rVV10": 2.09, "optB88-vdW": 2.11, "RPBE": 2.5, "range": "0.58 eV, 27% of their mean size (0.19 eV without RPBE)"}, "reaction_energy_eV": {"rev-vdW-DF2": 1.54, "r²SCAN+rVV10": 1.58, "optB88-vdW": 1.69, "RPBE": 2.11, "range": "0.57 eV, 33% of their mean size (0.15 eV without RPBE)", "signs": "agree"}, "rates": {"about": "By transition-state theory, at kT/h over the highest in free energy of the top and the two sides, with no tunnelling, diffusion or count of equivalent paths. Where two fragments meet, a constant is per site, and is to be multiplied by both coverages. The adsorbate's atoms vibrate harmonically on a rigid slab, with imaginary modes and those under 50 cm⁻¹ raised to that, which understates the entropy of what is loosely bound.", "°C": [200, 300, 400], "forward": {"rev-vdW-DF2_zero_point_change_to_the_top_eV": -0.03, "rev-vdW-DF2_prefactor_over_the_top_at_300_°C_per_s": "3.0e+11", "log10_rate_constant_per_s": {"rev-vdW-DF2": [-8.6, -5.2, -2.7], "r²SCAN+rVV10": [-10.4, -6.6, -4.0], "optB88-vdW": [-10.7, -6.8, -4.1], "RPBE": [-14.9, -10.3, -7.1], "range": [6.3, 5.1, 4.4], "range_without_RPBE": [2.1, 1.6, 1.4]}}, "backward": {"rev-vdW-DF2_zero_point_change_to_the_top_eV": -0.01, "rev-vdW-DF2_prefactor_over_the_top_at_300_°C_per_s": "5.1e+12", "log10_rate_constant_per_s": {"rev-vdW-DF2": [8.8, 9.5, 10.0], "r²SCAN+rVV10": [7.4, 8.3, 9.0], "optB88-vdW": [8.4, 9.2, 9.7], "RPBE": [8.6, 9.3, 9.8], "range": [1.4, 1.2, 1.0], "range_without_RPBE": [1.4, 1.2, 1.0]}}}, "in_rev-vdW-DF2": {"apart": {"CHC*": "C to 1 Ti", "CH*": "C to 1 N and 2 Ti", "C*": "C to 1 N and 4 Ti"}, "along_the_path": {"before": {"eV_against_the_top_on_the_structures_mesh": -0.99, "parting_C1–C2_Å": 1.47, "bonded": "C to 1 N and 2 Ti (×2)"}, "top": {"eV_against_the_top_on_the_structures_mesh": 0.0, "parting_C1–C2_Å": 2.33, "bonded": "C to 1 N and 4 Ti; C to 1 N and 2 Ti"}, "after": {"eV_against_the_top_on_the_structures_mesh": -0.11, "parting_C1–C2_Å": 2.88, "bonded": "C to 1 N and 2 Ti (×2)"}}, "at_the_top": {"bonds_to_the_slab_Å": {"C1–N(s)": [1.31], "C1–Ti(s)": [2.48, 2.49, 2.53, 2.53], "C2–N(s)": [1.4], "C2–Ti(s)": [2.19, 2.19]}, "own_bonds_Å": {"C2–H3": 1.1}, "bader_charge_e": -0.09, "bader_charges_e": {"C1": 0.06, "C2": -0.18, "H3": 0.04}, "work_function_eV": {"clean": 3.17, "with_it": 3.6}, "d_band_centre_of_the_bonded_atoms_when_clean_eV": 0.79, "largest_move_of_a_slab_atom_Å": 0.19, "wavenumbers_cm-1": "201i 212 271 349 548 782 963 982 2977", "structure_Å": "C1 0.00 0.00 1.13; C2 -1.94 1.30 1.20; H3 -2.37 1.58 2.17; Ti(s) 0.43 -2.16 -0.10; Ti(s) -0.35 2.18 -0.02; Ti(s) 2.17 0.44 -0.10; Ti(s) -2.14 -0.51 -0.02; N(s) 0.00 0.00 -0.19; N(s) -2.51 1.68 -0.02"}}, "run_times": ["a search for a fragment's poses with the learned potential PET-MAD (99 atoms): 164 s on 16 vCPUs (Intel Xeon).", "a search for a step's saddles with the learned potential PET-MAD (99 atoms): 783 s on 16 vCPUs (AMD EPYC).", "rev-vdW-DF2 search for a saddle and its ends in our DFT code, with the learned potential PET-MAD choosing the steps, 2 runs (99 atoms): 289 to 752 s each on 16 vCPUs (AMD EPYC, Intel Xeon).", "rev-vdW-DF2 relaxation of a slab in our DFT code (96 atoms): 72 s on 16 vCPUs (Intel Xeon).", "rev-vdW-DF2 single point on a slab in our DFT code, with a search for lower electronic states, 3 runs (96 to 99 atoms): 50 to 367 s each on 16 vCPUs (AMD EPYC, Intel Xeon).", "r²SCAN+rVV10 single point on a slab in our DFT code, with a search for lower electronic states, 2 runs (96 to 99 atoms): 131 to 160 s each on 16 vCPUs (AMD EPYC).", "optB88-vdW single point on a slab in our DFT code, with a search for lower electronic states, 2 runs (96 to 99 atoms): 105 to 194 s each on 16 vCPUs (Intel Xeon).", "RPBE single point on a slab in our DFT code, with a search for lower electronic states, 2 runs (96 to 99 atoms): 47 to 71 s each on 16 vCPUs (Intel Xeon).", "searches for saddles and their ends with a learned potential, and not DFT (99 atoms): 17 s on one shared H100.", "rev-vdW-DF2 force constants of an adsorbate by finite differences in our DFT code (99 atoms): 305 s on 16 vCPUs (AMD EPYC)."]}